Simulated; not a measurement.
{"material": "amorphous SiO₂/largely crystalline HfO₂ with an oxide layer of 75% Ra and 25% Dy", "family": "dipole layers between amorphous silica and largely crystalline hafnia", "design": {"dopant": "Ra", "codopant": "Dy", "share": 25}, "added_cations_1e14_per_cm2": {"Dy": 1.81, "Ra": 5.44}, "method": "Learned potentials made this structure. NEP89 quenched the two films, and PET-MAD relaxed them, and then, with every mass set to 25 u, melted the middle of the stack at 5000 K, held it at 3200 K for 4.5 ps, cooled it to 1400 K in 9 ps and then to 100 K, and relaxed it. r²SCAN in our DFT code at 500 eV (PAW, Γ point, dipole correction) then relaxed it for up to 12 steps, towards 0.12 eV/Å. Atoms tagged 0 stayed where the potentials put them, and those tagged 2 moved as one body. The undoped stacks' and crystalline oxides' values were calculated beforehand in our DFT code, with the same PAW files. A threshold shift is the vacuum step of a blank, which is the same stack with a layer of HfO₂, less this stack's. The learned potential is poor for open 4f shells, so it melted Y in place of Dy, and only the DFT relaxation tells the two apart. There Dy is trivalent, with its 4f electrons held in the core, so their levels are left out of the gap.", "check_against_measurements": "This method missed its check: for six elements, differences between mean shifts were 0.32 V off, where 0.25 was allowed and predicting no change gives 0.44. That supports a large change's direction, and not its size. The other quantities are unchecked. Measured with Dy alone, in other stacks: about −0.25 V from a 1 nm cap, of which an unknown share reached the interface (Van Elshocht et al., Journal of Vacuum Science and Technology B 27, 209, 2009). No measured shift was compared for Ra.", "limits": "There is no silicon channel, gate metal or fixed charge, and the layer was put at the interface by hand. The potentials have no explicit long-range electrostatics. PET-MAD's energies favour large dipoles more than r²SCAN's do, so it probably exaggerates differences between layers. The slab's free faces can set its gap. The melt's height is fixed by an assumed volume for each oxide, which the added thickness mostly repeats.", "note": "This is one small glass. Its step scatters from glass to glass by 0.6 to 1.2 V, depending on the layer, so only the mean of many is a prediction. A state's shares are as our DFT code divides it among the atoms, and another division would give other shares.", "caution": "Some of these results are doubtful; see the notes after them.", "zero_of_the_shifts": "The blank only adds HfO₂ to HfO₂, which should shift nothing, yet its vacuum step lies 0.26 ± 0.05 V from that of the stack with no layer, for an unknown cause. So the zero of these shifts is unsure by about that much, and those from the blank were mostly more negative than the measured ones.", "threshold_shift_of_all_cells_V": {"mean": -1.025, "standard_error": 0.08, "cells": 124, "mean_from_the_stack_with_no_layer": -0.768}, "r2SCAN": {"vacuum_step_hafnia_less_silica_eV": 0.181, "slab_gap_eV": 3.486, "highest_filled_state_shares": {"O": 0.91, "Si": 0.0, "Hf": 0.01, "Ra": 0.07, "Dy": 0.01}, "lowest_empty_state_shares": {"O": 0.64, "Si": 0.16, "Hf": 0.01, "Ra": 0.09, "Dy": 0.11}, "threshold_shift_V": -1.726, "largest_force_left_eV_per_angstrom": 0.109, "dopants": {"Dy": {"effective_coordination_number": 4.67, "oxygen_bond_angstrom": 2.232, "share_of_its_oxygens_on_Si": 0.4, "share_of_its_oxygens_on_Hf": 0.4}, "Ra": {"effective_coordination_number": 5.22, "oxygen_bond_angstrom": 2.744, "share_of_its_oxygens_on_Si": 0.39, "share_of_its_oxygens_on_Hf": 0.52}}, "Si_O_Si_bridges": 45, "oxygens_on_one_Si": 6, "O_O_bonds": 0}, "structure_from_the_learned_potentials": {"cell_angstrom": [10.5, 10.5, 30.0], "elements": "O Si Si Si O O O Si O O O O O O O Si O O Si Si O O Si O O Si O O Si O Si O Si O Si O O O Si O O O O O Si Si O O O Si O O O O Si O O Si O O O O O Si O Si O Si Si Si O O O O O Hf O Hf O O Hf Hf Hf Hf Hf O O O Hf O O O O Hf O Hf O O O O O O O O O O O O O Hf O Hf Hf O Hf Hf O O O O Hf Hf O O O Hf O O Hf O Hf Hf Hf O O O Hf O O O O Hf O O O O Ra O Dy Ra O O O Ra Ra Ra O Dy Ra O O", "tags": "11101010011010101100010010001110100001111110111101101010100001010011101011112111111121212122222122121222122212212221111121112221112222112212212111111111111111111", "positions_angstrom": [[1.547, 7.33, 15.109], [9.957, 9.278, 12.015], [2.914, 8.1, 10.2], [6.634, 8.382, 7.504], [6.017, 9.018, 11.564], [3.826, 2.789, 8.818], [8.089, 2.834, 12.269], [9.465, 2.589, 8.271], [0.504, 2.255, 7.807], [6.675, 6.143, 14.693], [1.965, 8.679, 8.973], [0.215, 10.23, 7.765], [8.417, 8.931, 12.438], [9.564, 5.928, 6.084], [7.038, 6.935, 10.296], [0.152, 10.073, 6.129], [0.129, 2.966, 11.681], [6.029, 4.942, 11.499], [8.408, 1.641, 5.834], [4.251, 2.934, 7.279], [5.741, 6.997, 7.505], [2.79, 9.112, 11.459], [5.97, 5.375, 7.426], [7.142, 5.053, 6.362], [4.234, 10.399, 13.201], [5.689, 0.572, 6.096], [8.088, 7.968, 6.96], [10.138, 7.206, 8.394], [0.72, 1.402, 11.481], [1.766, 6.875, 10.421], [7.017, 5.322, 10.29], [8.391, 1.663, 7.469], [4.388, 2.33, 10.278], [6.766, 9.087, 8.946], [2.854, 0.858, 6.142], [1.548, 0.157, 5.47], [4.211, 0.313, 5.426], [1.171, 1.041, 9.981], [0.659, 7.798, 9.504], [6.008, 2.233, 10.669], [3.824, 3.459, 11.331], [1.492, 10.049, 15.328], [8.548, 4.788, 10.681], [4.683, 4.481, 6.979], [0.755, 8.731, 14.828], [3.3, 0.081, 11.961], [3.991, 5.271, 13.259], [9.106, 2.344, 9.82], [3.076, 2.492, 6.217], [4.822, 4.286, 12.366], [10.041, 0.392, 11.927], [6.43, 4.784, 8.862], [10.239, 8.587, 10.588], [9.149, 4.119, 7.875], [6.908, 9.579, 12.802], [2.651, 0.53, 7.752], [4.48, 7.798, 9.898], [9.586, 7.378, 6.861], [9.504, 0.503, 5.436], [8.792, 3.213, 5.436], [6.974, 1.133, 5.246], [3.886, 0.839, 10.636], [6.045, 9.573, 6.591], [6.056, 8.229, 10.168], [5.433, 1.809, 7.133], [8.686, 4.574, 6.381], [2.022, 1.107, 12.395], [6.627, 2.142, 12.188], [9.088, 3.302, 11.11], [1.196, 0.878, 8.386], [6.909, 0.684, 12.788], [10.424, 8.464, 5.964], [8.419, 2.614, 21.148], [10.331, 7.781, 19.018], [9.427, 10.301, 18.661], [8.452, 6.508, 19.359], [10.172, 1.298, 22.939], [3.002, 3.657, 20.626], [4.966, 8.133, 21.001], [10.162, 5.332, 18.964], [5.075, 1.59, 18.583], [10.205, 3.879, 20.517], [10.168, 9.215, 20.511], [6.797, 9.203, 20.644], [6.672, 5.077, 24.328], [8.397, 7.859, 20.981], [4.923, 9.029, 24.692], [4.941, 2.948, 20.99], [4.924, 7.661, 23.222], [6.695, 8.022, 18.98], [3.168, 3.827, 22.742], [6.672, 6.545, 22.933], [10.175, 3.827, 22.745], [10.172, 5.076, 24.33], [3.17, 1.298, 22.936], [8.403, 1.3, 19.581], [4.919, 3.78, 24.692], [1.425, 9.026, 24.694], [6.444, 5.51, 19.47], [10.171, 6.546, 22.937], [3.98, 0.325, 19.772], [1.424, 3.779, 24.704], [1.421, 0.969, 24.754], [8.422, 0.972, 24.753], [1.42, 5.032, 20.801], [8.418, 6.224, 24.751], [6.679, 3.825, 22.744], [4.923, 0.97, 24.746], [3.113, 7.975, 19.083], [4.922, 2.411, 23.221], [6.679, 9.074, 22.739], [3.436, 4.464, 17.376], [1.421, 7.661, 23.219], [1.421, 6.222, 24.752], [8.423, 7.663, 23.22], [1.515, 6.517, 19.495], [6.612, 0.228, 19.321], [5.617, 3.011, 13.159], [2.53, 3.836, 15.759], [1.397, 7.883, 21.117], [10.172, 10.323, 24.325], [3.06, 9.325, 20.602], [8.513, 10.392, 21.046], [3.632, 5.366, 19.604], [3.174, 6.547, 22.937], [6.674, 10.326, 24.324], [10.174, 9.075, 22.738], [5.105, 0.444, 17.02], [6.79, 3.907, 20.636], [6.904, 2.685, 19.004], [1.421, 2.414, 23.228], [8.424, 2.415, 23.226], [3.171, 10.322, 24.323], [8.427, 3.781, 24.703], [1.37, 2.569, 21.099], [8.504, 5.062, 20.818], [3.171, 5.075, 24.328], [6.676, 1.297, 22.934], [3.109, 2.842, 18.734], [4.924, 6.223, 24.754], [8.425, 9.029, 24.695], [4.917, 6.868, 19.06], [3.171, 9.074, 22.737], [1.876, 5.861, 17.619], [8.334, 6.569, 17.347], [9.754, 8.438, 15.519], [7.5, 9.43, 16.891], [0.379, 8.654, 13.176], [10.47, 6.506, 16.718], [7.313, 4.336, 16.335], [5.016, 3.2, 17.091], [9.897, 2.55, 18.99], [1.302, 10.285, 20.231], [1.177, 0.841, 17.863], [1.373, 4.834, 13.649], [4.376, 7.472, 14.789], [6.686, 8.958, 14.249], [8.364, 7.106, 14.159], [3.834, 1.536, 15.101], [9.673, 5.527, 14.914], [4.7, 6.171, 17.2]]}, "structure_after_r2SCAN": {"cell_angstrom": [10.5, 10.5, 30.0], "elements": "O Si Si Si O O O Si O O O O O O O Si O O Si Si O O Si O O Si O O Si O Si O Si O Si O O O Si O O O O O Si Si O O O Si O O O O Si O O Si O O O O O Si O Si O Si Si Si O O O O O Hf O Hf O O Hf Hf Hf Hf Hf O O O Hf O O O O Hf O Hf O O O O O O O O O O O O O Hf O Hf Hf O Hf Hf O O O O Hf Hf O O O Hf O O Hf O Hf Hf Hf O O O Hf O O O O Hf O O O O Ra O Dy Ra O O O Ra Ra Ra O Dy Ra O O", "tags": "11101010011010101100010010001110100001111110111101101010100001010011101011112111111121212122222122121222122212212221111121112221112222112212212111111111111111111", "positions_angstrom": [[1.327, 7.359, 15.165], [9.829, 9.27, 12.02], [2.873, 8.124, 10.196], [6.634, 8.382, 7.504], [5.904, 9.054, 11.529], [3.826, 2.789, 8.818], [7.999, 2.824, 12.243], [9.465, 2.589, 8.271], [0.504, 2.255, 7.807], [6.426, 6.168, 14.635], [1.903, 8.738, 8.997], [0.215, 10.23, 7.765], [8.28, 8.925, 12.378], [9.564, 5.928, 6.084], [6.96, 6.934, 10.302], [0.152, 10.073, 6.129], [0.058, 2.95, 11.693], [5.918, 4.934, 11.486], [8.408, 1.641, 5.834], [4.251, 2.934, 7.279], [5.741, 6.997, 7.505], [2.75, 9.098, 11.474], [5.97, 5.375, 7.426], [7.142, 5.053, 6.362], [4.196, 10.437, 13.199], [5.689, 0.572, 6.096], [8.088, 7.968, 6.96], [10.138, 7.206, 8.394], [0.646, 1.388, 11.482], [1.746, 6.881, 10.385], [6.946, 5.319, 10.325], [8.391, 1.663, 7.469], [4.324, 2.314, 10.298], [6.766, 9.087, 8.946], [2.854, 0.858, 6.142], [1.548, 0.157, 5.47], [4.211, 0.313, 5.426], [1.115, 1.041, 9.973], [0.623, 7.816, 9.531], [5.938, 2.203, 10.665], [3.745, 3.444, 11.32], [1.182, 10.096, 15.368], [8.48, 4.783, 10.694], [4.683, 4.481, 6.979], [0.509, 8.737, 14.884], [3.242, 0.08, 11.971], [3.859, 5.241, 13.256], [9.063, 2.358, 9.803], [3.076, 2.492, 6.217], [4.717, 4.271, 12.383], [9.947, 0.382, 11.875], [6.43, 4.784, 8.862], [10.168, 8.555, 10.602], [9.149, 4.119, 7.875], [6.785, 9.58, 12.795], [2.651, 0.53, 7.752], [4.428, 7.828, 9.837], [9.586, 7.378, 6.861], [9.504, 0.503, 5.436], [8.792, 3.213, 5.436], [6.974, 1.133, 5.246], [3.794, 0.824, 10.615], [6.045, 9.573, 6.591], [6.004, 8.244, 10.16], [5.433, 1.809, 7.133], [8.686, 4.574, 6.381], [1.94, 1.072, 12.395], [6.532, 2.138, 12.197], [9.025, 3.288, 11.115], [1.196, 0.878, 8.386], [6.852, 0.683, 12.764], [10.424, 8.464, 5.964], [8.09, 2.6, 21.185], [10.015, 7.754, 19.069], [9.144, 10.284, 18.731], [8.131, 6.499, 19.395], [9.852, 1.297, 22.972], [2.692, 3.647, 20.666], [4.65, 8.118, 21.048], [9.842, 5.32, 19.009], [4.778, 1.556, 18.596], [9.888, 3.87, 20.544], [9.852, 9.218, 20.525], [6.468, 9.19, 20.666], [6.352, 5.076, 24.361], [8.07, 7.852, 21.012], [4.603, 9.028, 24.726], [4.633, 2.924, 21.035], [4.603, 7.66, 23.255], [6.364, 8.003, 19.024], [2.847, 3.826, 22.775], [6.351, 6.544, 22.966], [9.855, 3.826, 22.778], [9.851, 5.075, 24.364], [2.849, 1.297, 22.97], [8.098, 1.278, 19.626], [4.599, 3.779, 24.726], [1.104, 9.025, 24.727], [6.133, 5.496, 19.508], [9.85, 6.545, 22.971], [3.666, 0.297, 19.805], [1.104, 3.778, 24.738], [1.101, 0.968, 24.788], [8.101, 0.971, 24.786], [1.11, 5.018, 20.827], [8.098, 6.223, 24.785], [6.358, 3.824, 22.778], [4.602, 0.969, 24.78], [2.796, 7.953, 19.122], [4.602, 2.41, 23.254], [6.359, 9.073, 22.772], [3.114, 4.429, 17.416], [1.101, 7.66, 23.252], [1.1, 6.222, 24.785], [8.102, 7.662, 23.253], [1.184, 6.511, 19.528], [6.311, 0.222, 19.352], [5.518, 3.001, 13.157], [2.204, 3.798, 15.812], [1.082, 7.864, 21.16], [9.852, 10.322, 24.358], [2.74, 9.305, 20.636], [8.19, 10.384, 21.098], [3.347, 5.35, 19.671], [2.853, 6.546, 22.97], [6.354, 10.325, 24.357], [9.854, 9.074, 22.771], [4.788, 0.392, 17.073], [6.471, 3.882, 20.651], [6.611, 2.686, 19.005], [1.101, 2.413, 23.262], [8.104, 2.414, 23.259], [2.851, 10.321, 24.357], [8.107, 3.78, 24.736], [1.056, 2.567, 21.143], [8.183, 5.044, 20.843], [2.85, 5.074, 24.362], [6.355, 1.296, 22.967], [2.772, 2.843, 18.787], [4.603, 6.222, 24.788], [8.105, 9.028, 24.728], [4.595, 6.84, 19.084], [2.851, 9.073, 22.77], [1.553, 5.821, 17.681], [8.04, 6.607, 17.384], [9.5, 8.409, 15.527], [7.219, 9.373, 16.942], [0.218, 8.669, 13.204], [10.157, 6.488, 16.736], [6.865, 4.419, 16.442], [4.666, 3.142, 17.126], [9.597, 2.537, 19.048], [0.998, 10.265, 20.3], [0.946, 0.926, 17.968], [1.218, 4.957, 13.726], [4.199, 7.512, 14.783], [6.566, 8.943, 14.223], [8.141, 7.075, 14.154], [3.461, 1.502, 15.139], [9.416, 5.523, 14.937], [4.407, 6.121, 17.231]]}, "notes_on_the_results": {"known_limit": "Where our DFT code holds a lanthanide's 4f shell in the core, it uses pslibrary's PAW files with an added f projector. That projector was set by agreement with VASP, so a repeat in VASP isn't wholly independent. "}, "run_times": ["melt and quench of 2 cells with the learned potential PET-MAD, 64 runs (161 atoms): 2,037 to 5,938 s each on 4 vCPUs (AMD EPYC, Intel Xeon).", "r²SCAN relaxation in our DFT code, 127 runs (161 atoms): 320 to 2,757 s each on 16 vCPUs (AMD EPYC, Intel Xeon).", "HSE06 single point in our DFT code, 4 runs (161 atoms): 553 to 1,303 s each on 16 vCPUs (AMD EPYC, Intel Xeon)."]}